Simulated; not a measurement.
{"formula": "Ca4Al6O12Te", "space_group": "I-43m", "property": "Seebeck coefficient against doping and temperature", "of": {"carriers": "electrons"}, "method": {"name": "Boltzmann equation at a constant relaxation time, on r²SCAN's bands with spin–orbit coupling", "program": "The DFT code and BoltzTraP2 26.3.1"}, "notes": ["BoltzTraP2 interpolated the bands from 26 k-points that symmetry leaves distinct, and misses further points near the edges by about 1 meV.", "Each mass is that of one parabolic band with as many electrons and the same conductivity or Seebeck coefficient.", "While one sign of carrier conducts, the coefficient depends on how the relaxation time changes with energy, and not on its length. The second set of values has scattering in proportion to the density of states, which in doped crystals missed measurements by more, nearly always falling short, and sometimes had the wrong sign.", "The highest power factor is sought among the dopings of 10¹⁷ to 10²¹ per cm³ that give the coefficient the carriers' own sign, and leave the Fermi level within 0.5 eV of the gap.", "Doping only moves the Fermi level in the static crystal's bands, which is crude at 10²¹ per cm³. Phonon drag and polarons are left out, and whether the crystal can be so doped or so heated isn't calculated.", "The remaining notes are on the crystal's structure and ground state.", "The gap in r²SCAN is typically 20 to 30% too narrow, by our tests.", "With spin–orbit coupling a gap in r²SCAN is usually too narrow, so it needn't be nearer the real one than the gap without."], "caution": "Some of these results are doubtful; see the notes after them.", "values": {"net_doping_per_cm3": [1e+18, 1e+19, 1e+20, 1e+21], "seebeck_coefficient_microvolt_per_K": {"300 K": [-375, -187, -56, null], "600 K": [-465, -270, -104, null], "900 K": [-518, -322, -144, null]}, "seebeck_coefficient_with_scattering_by_density_of_states_microvolt_per_K": {"300 K": [-326, -146, -34, null], "600 K": [-416, -224, -69, null], "900 K": [-467, -272, -100, null]}, "conductivity_over_relaxation_time_1e18_per_ohm_m_s": {"300 K": [0.07, 0.69, 6.5, null], "600 K": [0.067, 0.67, 6.4, null], "900 K": [0.065, 0.65, 6.2, null]}, "fermi_level_above_the_conduction_band_bottom_eV": {"300 K": [-0.05, 0.03, 0.19, null], "600 K": [-0.15, -0.02, 0.18, null], "900 K": [-0.27, -0.09, 0.15, null]}, "conductivity_mass_in_electron_masses": {"300 K": [0.4, 0.41, 0.43, null], "600 K": [0.42, 0.42, 0.44, null], "900 K": [0.43, 0.43, 0.45, null]}, "seebeck_mass_in_electron_masses": {"300 K": [0.4, 0.4, 0.41, null], "600 K": [0.4, 0.4, 0.41, null], "900 K": [0.4, 0.41, 0.41, null]}, "highest_power_factor_over_relaxation_time_1e10_W_per_m_K2_s": {"300 K": 2.6, "600 K": 7.2, "900 K": 13}, "doping_at_that_power_factor_per_cm3": {"300 K": 2e+19, "600 K": 6e+19, "900 K": 1e+20}, "seebeck_coefficient_at_that_power_factor_microvolt_per_K": {"300 K": -130, "600 K": -135, "900 K": -138}, "gap_of_these_bands_eV": 3.48}, "structure": {"cell": {"a": 9.161}, "sites": [["Ca", "8c", 0.1968, 0.1968, 0.1968], ["Al", "12d", 0.25, 0.5, 0], ["O", "24g", 0.1504, 0.1504, 0.4371], ["Te", "2a", 0, 0, 0]], "relaxed_in": "r²SCAN", "starting_structure": "a calculated one from the Materials Project"}, "ground_state": {"method": "r²SCAN", "program": "dft", "energy_above_hull_meV_per_atom": 0, "magnetic_order": "none"}, "notes_on_the_results": {"notes": ["The bands have a gap of 3.48 eV, against a gap of 3.67 eV without spin–orbit coupling.", "Within 0.3 eV of their bottom, the conduction bands have minima at Γ (one valley).", "A null Seebeck coefficient at one doping is where the Fermi level would lie over 0.5 eV beyond the gap, which wasn't calculated."], "on_the_method": {"known_error": "In our only tests with gaps over 1 eV in r²SCAN, on three oxides and TiCoSb, whose gaps reach 2.2 eV, it fell short of all 14 measured coefficients, typically by a third."}}, "run_times": {"this_property": ["r²SCAN+SOC single point with band energies, 3 runs (23 atoms, 3×3×3 k-mesh): from 19 s (bands at 8 k-points) to 53 s (bands at 32 k-points) on 16 vCPUs (AMD EPYC), summing to 1.7 min.", "BoltzTraP2, band interpolation and Boltzmann transport (23 atoms, 8 bands, 26 irreducible k-points): 3 s on 4 vCPUs (AMD EPYC).", "BoltzTraP2, band interpolation and search for valleys (23 atoms, 8 bands, 26 irreducible k-points): 2 s on 4 vCPUs (AMD EPYC).", "Together these used 28 vCPU-minutes."]}}